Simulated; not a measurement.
{"material": "amorphous Si₃₅Ba₃₃Al₃₂ oxynitride with 24% N", "nominal_atomic_percent": {"Al": 13.63, "Ba": 14.05, "N": 13.78, "O": 43.63, "Si": 14.9}, "how_its_cells_were_made": "The learned potential PET-MAD-S 1.6 cooled 6 melts of about 101 atoms (starting temperature 3900 to 4400 K) at 87 to 96 K/ps, with its pressure corrected to DFT's, to 45% of their starting temperature, and then to 300 K in a few ps. VASP, in r²SCAN+rVV10 without spin, then relaxed each glass's atoms and volume at 0 K. Springs kept the hot anions from pairing. So fast a quench leaves more disorder than a real glass has, and the composition may really crystallise or unmix.", "cell": "Number 5 of 6. One cell's values scatter about the glass's.", "atoms_in_the_cell": {"Al": 14, "Ba": 14, "N": 14, "O": 44, "Si": 15}, "structure": {"method": "A learned potential's quench, last relaxed in r²SCAN+rVV10 by our DFT code.", "cubic_cell_side_angstrom": 11.545, "positions_angstrom": {"Al": [[0.15, 0.23, 6.28], [4.88, 0.22, 11.18], [6.14, 8.78, 8.65], [0.65, 5.93, 2.36], [4.69, 3.98, 5.41], [6.48, 1.41, 5.69], [11.44, 10.78, 8.69], [5.1, 9.33, 11.5], [2.12, 8.45, 3.31], [0.18, 6.66, 5.17], [5.06, 7.26, 2.46], [1.39, 11.33, 1.85], [9.28, 1.73, 4.9], [10.22, 8.95, 6.62]], "Ba": [[4.74, 3.26, 9.11], [0.95, 2.76, 3.52], [6.84, 6.29, 10.89], [8.1, 9.49, 1.1], [8.39, 0.78, 8.77], [11.51, 3.44, 7.47], [11.16, 8.2, 0.04], [7.89, 4.76, 6.72], [2.44, 5.95, 11.01], [0.91, 1.73, 10.65], [2.1, 8.18, 7.85], [6.96, 2.68, 2.36], [6.12, 9.03, 5.36], [3.62, 0.2, 4.13]], "N": [[9.51, 3.89, 2.33], [3.65, 10.45, 11.39], [1.77, 7.44, 4.89], [10.07, 10.22, 9.69], [9.84, 7.92, 8.04], [11.35, 5.41, 3.9], [4.09, 7.21, 6.39], [3.96, 8.05, 3.65], [3.77, 5.21, 4.32], [9.94, 9.98, 3.02], [2.42, 1.3, 1.72], [8.62, 6.48, 1.61], [9.66, 5.12, 8.63], [1.46, 1.33, 5.77]], "O": [[5.34, 4.83, 6.86], [10.57, 0.47, 4.91], [2.0, 8.47, 10.53], [6.27, 10.75, 11.51], [2.02, 4.83, 2.16], [0.07, 10.05, 6.94], [4.13, 5.91, 8.91], [6.38, 6.45, 3.32], [6.09, 2.99, 4.89], [11.42, 6.12, 6.83], [10.56, 8.06, 5.05], [5.15, 10.0, 7.8], [7.57, 3.56, 9.32], [9.94, 3.36, 4.98], [11.06, 0.78, 7.86], [8.93, 9.73, 5.67], [4.13, 3.33, 2.35], [10.12, 2.71, 9.76], [8.63, 8.05, 10.52], [3.47, 0.3, 7.15], [8.18, 8.13, 3.75], [6.03, 0.07, 4.68], [8.17, 1.69, 6.18], [0.98, 10.6, 0.31], [2.25, 2.44, 8.28], [11.41, 0.61, 2.36], [5.43, 8.33, 10.13], [0.38, 6.56, 9.36], [4.99, 1.7, 0.59], [6.29, 7.16, 7.85], [4.34, 5.87, 1.6], [1.26, 7.53, 2.04], [8.91, 1.07, 3.28], [3.7, 2.71, 6.09], [1.54, 10.79, 9.39], [11.16, 5.6, 0.94], [4.81, 0.64, 9.48], [8.63, 5.58, 4.3], [5.73, 8.31, 1.24], [5.96, 1.06, 7.34], [7.69, 9.56, 8.55], [8.95, 4.6, 11.29], [1.88, 10.18, 3.08], [3.03, 3.24, 11.34]], "Si": [[3.54, 2.36, 1.08], [10.68, 6.43, 8.33], [9.44, 9.03, 4.27], [9.88, 4.57, 3.81], [4.89, 6.3, 7.52], [10.22, 0.04, 3.27], [9.07, 8.94, 9.23], [4.85, 0.04, 7.97], [3.58, 4.87, 2.66], [9.59, 5.13, 1.18], [2.14, 10.06, 10.79], [7.96, 6.59, 3.14], [3.41, 6.91, 4.88], [9.11, 3.99, 9.75], [2.65, 1.73, 6.87]]}}, "density": {"method": "The volume that VASP's r²SCAN+rVV10 gave after the learned potential's quench.", "known_error": "It was 4% from the measured density (root mean square) in 45 oxide glasses and dense films.", "g_per_cm3": 3.91}, "thermal_conductivity": {"method": "Calculated by the harmonic theory of Allen and Feldman, in r²SCAN+rVV10 without spin, by our plane-wave PAW DFT code. That relaxed the cell's atoms again at its volume, to 0.003 eV/Å, and found its force constants by perturbation theory, at 500 eV and Γ. They were interpolated to 4×4×4 wavevectors, with the long-ranged forces of the Born charges. A mode's diffusivity sums its couplings to the others by the heat flux, and we gave that sum's delta function a Gaussian's standard deviation of 1.3 meV, which is four spacings of the lower half of the modes. The modes have Bose–Einstein statistics, and the structure is frozen at every temperature. Anharmonicity, the long free paths of sound waves, any electrons' heat and a film's interfaces are left out.", "known_error": "It usually reads low, and it failed its check on films. For about 55 bulk oxide glasses at room temperature, it gave a median 0.8 of the measured value, and 0.65 to 1.1 for eight in ten. About a quarter of those were measured as diffusivities, which we multiplied by our own heat capacities. For 19 oxide and nitride films the median was 0.8 too, but that range was 0.5 to 1.6, and it predicted the changes between one laboratory's films no better than assuming none. In–Zn and In–Ga–Zn oxides read 0.45 to 0.75, and no oxide of Hf or Zr could be checked. Other temperatures are nearly unchecked, and the cold values can be much lower still, as Si₃N₄'s was at 100 K.", "at_300_k_w_per_m_k": 0.665, "along_x_y_and_z_at_300_k_w_per_m_k": [0.656, 0.719, 0.622], "by_temperature_w_per_m_k": {"100 K": 0.337, "150 K": 0.464, "200 K": 0.554, "250 K": 0.618, "300 K": 0.665, "400 K": 0.727, "500 K": 0.764, "600 K": 0.787}}, "dielectric_response": {"method": "Perturbation theory in r²SCAN+rVV10 by our DFT code, on a shifted 2×2×2 mesh, with the ions' part from the harmonic modes at Γ. One soft mode can dominate that part in a cell.", "known_error": "These weren't themselves checked against measurements. In 356 oxide cells both constants were a median 2% above those of a method in VASP, whose static constant erred by about 25% against measured oxides. That one was 1.6 to 1.8 times too high for five of nine films with much La or Zr, and only 0.4 to 0.6 of the four highest measured constants, those of Nb₂O₅, SrTa₂O₆, LaLuO₃ and a bismuth borate.", "electronic_dielectric_constant": 3.08, "static_dielectric_constant": 10.8, "mean_born_charges_e": {"Al": 2.54, "Ba": 2.64, "N": -2.24, "O": -1.95, "Si": 2.96}}, "run_times": ["r²SCAN+rVV10 relaxation, perturbation theory with a field and Allen–Feldman sums in our DFT code (101 atoms): 432 s on 16 vCPUs (AMD EPYC)."]}